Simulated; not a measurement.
{"formula": "K2LiF4", "space_group": "C2/m", "property": "magnetic ground state among collinear orders", "method": {"name": "r²SCAN", "program": "dft", "known_error": "On oxides and halides that come out as metals without a U in our tests, it told rightly whether a magnet has a net moment or is an antiferromagnet in 25 of 44, and gave moments to 32 of 38 that have no magnetic order. Its competing phases and elements may have used any of our builds. Put on one zero, their energies agreed within 0.13 meV per atom in nine of ten, but about one magnetic run in fifty ended in another state."}, "notes": ["The moments are spins alone, and a site's is that within a sphere whose radius is about 0.4 of its atom's shortest bond.", "A label such as F1 counts that element's sites, in the structure's order.", "r²SCAN can give a metal moments that are too large, or that the real one lacks, and can choose the wrong order."], "caution": "Some of these results are doubtful; see the notes after them.", "structure": {"cell": {"a": 5.659, "b": 5.299, "c": 7.12, "beta": 109.43}, "sites": [["K", "4i", 0.3674, 0, 0.7148], ["Li", "2a", 0, 0, 0], ["F", "4e", 0.25, 0.25, 0], ["F", "4i", 0.1541, 0, 0.3202]], "relaxed_in": "r²SCAN", "starting_structure": "a calculated one from the Alexandria database"}, "values": {"magnetic_order": "ferromagnetic", "kind_of_order_is_decided_in_this_method": false, "net_moment_μB_per_formula_unit": 1.0, "magnetisation_T": 0.12, "site_moments_μB": {"F1": 0.28, "F2": 0.21}, "spin_polarisation_at_fermi_level_percent": -100, "whole_band_gap_of_the_insulating_spin_eV": 8.44, "list_of_orders": [{"order": "parallel spins", "energy_meV_per_magnetic_atom": 0}, {"order": "spins opposed in none of the F1–F1 pairs at 2.72 Å and all of the F2–F2 pairs at 3.62 Å", "energy_meV_per_magnetic_atom": 4.1}, {"order": "spins opposed in half of the F1–F1 pairs at 2.72 Å, half of the F2–F2 pairs at 3.62 Å and all at 4.41 Å", "energy_meV_per_magnetic_atom": 6.1}]}, "ground_state": {"method": "r²SCAN", "program": "dft", "energy_above_hull_meV_per_atom": 64}, "notes_on_the_results": {"notes": ["By their coarse meshes of k-points, the list's energies can be several meV off.", "The polarisation is averaged over about 0.1 eV, and is negative since it favours the minority spin.", "The crystal's relaxation began in space group I4/mmm with 7 atoms in the primitive cell, and didn't keep that symmetry.", "The magnetic order is undecided, since the lowest states are too close to rank with confidence. One of them has opposed spins and no net moment, and the values are for another.", "This is the lowest state found from 13 collinear starts. The list's distances and energies, per F, are from rougher runs with fewer k-points, on the structure to which parallel spins first relaxed. With the two compared states relaxed and with the full k-points, the best other state (spins opposed in half of the F1–F1 pairs at 2.72 Å, half of F2–F2 at 3.62 Å and all at 4.41 Å) lies 1.3 meV per F higher. The list leaves out further states, from +8.8 up.", "Parallel spins gain 9.0 meV per F by a distortion that changes the crystal's symmetry, to which an opposed order led, and the comparison allows for that.", "It is a half-metal, with its gap in the majority spin. The crystal's carriers and moments are those of holes in its anions' p bands. A functional without exact exchange spreads such holes too far, and so can a hybrid on the same symmetric structure. A real crystal would probably trap them, on single anions or in bonds between two, and not be a magnetic metal."]}}